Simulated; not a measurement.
{"formula": "Ba3Mg2P4", "space_group": "C2/m", "property": "orbital make-up of the electronic states", "method": {"name": "r²SCAN+rVV10, with Löwdin's projections of the states", "program": "our DFT code", "known_error": "In our tests on 61 crystals, our DFT code and VASP agreed within 0.05 eV on a centre and 1 point on a share nine times in ten, but another choice of orbitals often changes a share by 10 to 60% of itself, and typically moves a centre by 0.1 eV, or by 0.3 for an early metal's d and 0.7 for a metal's p."}, "notes": ["Our DFT code projects the states on free atoms' orbitals, made orthogonal by Löwdin's method, and our own script averages over energy, so counts and shares are approximate.", "A shell's centre is the mean energy of the middle 80% of its filled states, over all its element's atoms, and its marks are the means around their 10% and 90% points. Its count includes its share of the bonds, so a formally empty shell has one too.", "Energies are from the Fermi level, and states are counted down to −17 eV. A shell may have gaps between its marks, so its centre is a mean and needn't be a level. Weight in a distant band can pull a mark far out, and the centre too.", "Densities of states are of both spins, and are converged to about 5%, except beside narrow peaks and in dips. Those at the Fermi level are averaged over about 0.1 eV, so beside a steep edge they take in its tail.", "The rest of the states lies in shells that aren't named, such as most elements' outer s, or in no orbital, as between the atoms. Most metals' empty p shells aren't projected on, so their neighbours' counts and shares take in part of that weight.", "The empty d shell of Ba is projected on for the shares, and not for the counts.", "The d shell of Ba is wide enough to take in part of the neighbours' states, so its weight at the Fermi level can be too high.", "These states are calculated without spin–orbit coupling, which would split Ba 5p."], "caution": "The crystal's structure or ground state is in some doubt; see the notes after the results.", "values": {"filled_shells": {"Ba 5p": {"electrons_per_atom": 6.0, "centre_eV": -13.58, "lower_mark_eV": -14.1, "upper_mark_eV": -12.7}, "P 3p": {"electrons_per_atom": 4.7, "centre_eV": -2.32, "lower_mark_eV": -4.6, "upper_mark_eV": -0.9}}, "states_at_the_fermi_level_per_eV_per_atom": 0.017, "mean_states_per_eV_per_atom_in_ranges_from_the_fermi_level": {"−1.5 to 0 eV": 0.44, "−0.3 to 0 eV": 0.041, "0 to 0.3 eV": 0.036, "0 to 1.5 eV": 0.16}, "shares_at_the_fermi_level_percent": {"P 3p": 53, "Ba 5d": 35, "the rest": 11}, "states_at_the_fermi_level_per_eV_per_atom_of_its_element": {"Ba 5d": 0.018, "P 3p": 0.021}}, "structure": {"cell": {"a": 16.784, "b": 4.464, "c": 7.071, "beta": 112.52}, "sites": [["Ba", "2a", 0, 0, 0], ["Ba", "4i", 0.1402, 0, 0.562], ["Mg", "4i", 0.3243, 0, 0.0272], ["P", "4i", 0.2063, 0, 0.175], ["P", "4i", 0.4862, 0, 0.3309]], "relaxed_in": "r²SCAN+rVV10", "starting_structure": "a calculated one from the Open Quantum Materials Database"}, "ground_state": {"method": "r²SCAN+rVV10", "program": "our DFT code", "energy_above_hull_meV_per_atom": 7, "magnetic_order": "none"}, "notes_on_the_results": {"notes": ["Within 1.5 eV of the Fermi level the density of states, per eV and atom and averaged over about 0.1 eV, is highest (0.81) at −1.30 eV. It stays above half of that from −2.38 to −0.68 eV, which reaches beyond those 1.5 eV. Within 1.5 eV of the Fermi level it is lowest (0.014) at +0.05 eV.", "The remaining notes are on the crystal's structure and ground state.", "The ground state's bands, in r²SCAN+rVV10, touch or overlap only slightly, and that functional can close a real gap."]}, "run_times": {"this_property": ["Our DFT code, r²SCAN+rVV10 single point with density of states, 2 runs (9 atoms, 384 k-points, 2,250-point k-mesh for the density of states): 42 to 54 s each on 16 vCPUs (AMD EPYC).", "Of these, the runs added for the analysis of the shells (methods run: r²SCAN+rVV10) used 11 vCPU-minutes.", "Of these, the runs added for the analysis of the Fermi level (methods run: r²SCAN+rVV10) used 14 vCPU-minutes.", "A calculation may also rest on runs that weren't added for it."]}}